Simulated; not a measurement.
{"property": "adsorption energy beyond DFT", "adsorbate": "CO", "adsorbate_name": "carbon monoxide", "adsorbate_formula": "CO", "surface": "bare Ru(0001)", "series": ["Adsorption of light diatomic gases on bare Ru(0001), changing the molecule", "Adsorption of CO on the close-packed faces of bare metals, changing the metal", "Adsorption of CO on the metals, nitrides and oxides that meet in selective deposition, changing the surface", "Adsorption of CO on Ru(0001), changing how the surface is ended"], "definition": "The energy of the slab with one adsorbate, less those of the relaxed clean slab and the free adsorbate, so that a negative one means binding. It has no zero-point, thermal or spin–orbit term.", "slab": "The slab was cut from the bulk crystal, with 4 atomic layers. The lowest 2 are held at the bulk's places. Its cell has 64 Ru, and one adsorbate on one side, which is 0.99 per nm².", "structures": "A value beyond DFT is from single points on r²SCAN+rVV10's lattice and structures, and not at its own minimum. The structure with the adsorbate is the lowest found in which it stays whole, from poses that learned potentials proposed. Its C is bonded to 1 Ru of the surface.", "methods": {"RPA": "Exact exchange and the RPA's correlation on PBEsol's orbitals, with PAW, cutoffs of 570 eV for the orbitals and 200 eV for the response, and the DFT code's own corrections for that cutoff and for the mesh. It takes the whole slab, without spin, in a cell 22 Å high, with a shifted 2×2 mesh, and the free adsorbate in a box. The slab has Fermi–Dirac smearing of 0.1 eV.", "the functionals": "Plane-wave PAW DFT, with a dipole correction and Gaussian smearing of 0.2 eV, extrapolated to none. r²SCAN+rVV10 relaxed the slabs at a cutoff of 570 eV with a shifted 2×2 mesh, and their energies are single points with a shifted 3×3 mesh. rev-vdW-DF2, vdW-DF2 and RPBE each relaxed the lowest structure and its references again, with no search of its own (so a looser form may be lower in it) and with the slab scaled to its own lattice, at 510 eV (570 for vdW-DF2). The free adsorbate is in a box, at Γ with 0.01 eV of smearing. The DFT code's cutoffs are the middle of a smooth edge, and its single points have its search for lower electronic states. The slab's runs have no spin."}, "known_errors": {"beyond DFT": "Against 14 measured energies of H, O, I, CH₃, CO and NO on late transition metals, RPA erred by 0.12 eV (6%) on average, which met our marks; r²SCAN+rVV10 erred by 0.54 eV (27%) in the same cases. In tests of convergence alone, a finer mesh or a higher response cutoff moved the RPA by 0.01 eV (1%) on average.", "the functionals": "Against 21 measured energies of atoms, CH₃, CO and NO on late transition metals, most at a higher coverage than ours, r²SCAN+rVV10 failed our check. It missed them by 0.55 eV on average (23% of their mean), always binding too strongly, and changes between like cases by 0.14 eV (38%). The other methods' errors in the energies were 20% in rev-vdW-DF2, 8% in vdW-DF2 and 8% in RPBE. For CO and NO alone r²SCAN+rVV10's error was 51%, and it put CO on another site on 4 of 5 metals where it is measured on top. Against the RPA on its own structures, on Cu, Ru, Mo and TiN, r²SCAN+rVV10 bound molecules more strongly by 0.42 eV on average (44%, in 38 cases), and atoms and radicals by 0.45 eV (12%, in 17). rev-vdW-DF2 did so by 21% and 13%. In 70 random cases, two searches that were at least as thorough as this one differed by over 0.05 eV in five (by up to 1.2 eV, or about 50%), and in a sixth only one of them found a minimum with the molecule whole. So a lower structure is missed in a few per cent or more. In 25 cases, 1.3 to 2 times the area moved the energy by 0.02 eV on average (1%), and 0.19 at most. On ten metallic faces two more held layers moved CO's and O's energies by 0.06 eV on average (2%), and by 0.13 at most."}, "adsorption_energy_eV": {"RPA": -1.52, "r²SCAN+rVV10": -2.21, "rev-vdW-DF2": -2.03, "vdW-DF2": -1.57, "RPBE": -1.68}, "agreement": "All the methods agree on the sign.", "structure": {"about": "In Å, from the slab's nearest atom, with z along the outward normal.", "cell_ang": [[10.788, 0.0, 0.0], [-5.394, 9.343, 0.0], [0.0, 0.0, 23.0]], "adsorbate": ["C 0.00 0.00 1.88", "O 0.00 0.00 3.03"], "nearest_atoms_of_the_slab": ["Ru 0.00 0.00 0.00", "Ru -2.71 0.00 -0.14", "Ru -1.36 2.35 -0.14", "Ru -1.35 -2.36 -0.13", "Ru 1.35 -2.35 -0.14", "Ru 2.72 0.00 -0.14", "Ru 1.36 2.35 -0.13", "Ru -1.35 0.78 -2.20", "Ru 0.00 -1.56 -2.20", "Ru 1.36 0.78 -2.20"]}, "run_times": ["the RPA on PBEsol's orbitals, in the DFT code, 2 runs (64 to 66 atoms): 150 to 153 s each on one H200.", "the RPA on PBEsol's orbitals, for the free adsorbate, in the DFT code (2 atoms): 14 s on one H200."]}